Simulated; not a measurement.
{"material": "GaN with Sc on 8.33% of the cation sites, as a (0001) film at -3% biaxial strain", "series": ["GaN with 4 Sc on cation sites, in a cell of 48 formula units, as a film: the strain changes", "GaN with 4 X on cation sites, in a cell of 48 formula units, as a film at -3% strain: the element X changes", "GaN with n Sc on cation sites, in a cell of 48 formula units, as a film at -3% strain: the number n changes"], "method": "Plane-wave PAW DFT in our DFT code, with static nuclei, in a neutral periodic cell of 48 formula units, Ga44Sc4N48. Structures were searched with the learned potential PET-MAD, which also proposed the steps, and relaxed on r²SCAN+rVV10's forces at the k-point (¼, ¼, ¼). Values in r²SCAN, PBEsol and LDA are each relaxed again in that functional, on its own lattice, and HSE06's are single points on the r²SCAN+rVV10 structures. Energies, gaps and charges are taken on four k-points that include Γ, after a search for lower electronic states, which also tries spin in the main method, and in the others if the gap is narrow. A gap is between the last filled and the first empty level there, a defect's included. The smooth cutoff is centred at 570 eV, or 510 eV in HSE06. The film is a bulk cell with no surfaces, whose plane is held at this strain from the same composition's stress-free wurtzite phase (positive is tensile). Its height is free. The cations are in one fixed quasi-random arrangement. Coordinations are Hoppe's effective ones, with their weighted bond lengths. The dopants' and vacancies' sites aren't searched again in the reversed state, so it can differ in energy. Uniform reversal is a climbing elastic band on which the columns of atoms along c are held in step. The atoms are otherwise free. A barrier is its top over the starting state. That top wasn't tested for a second unstable direction, so a lower way may lie beside it. The polarisation is half the charge that a reversal moves along c, by Berry phases. Those phases, and the images' and the reversed state's energies, are at (¼, ¼, ¼). The steepest slope is the field along c at which the band's own path would run downhill throughout. Nothing is relaxed in a field, so it only estimates the intrinsic coercive field. Real films switch by nuclei and moving walls, at lower fields. The free path holds no atoms, and its barrier depends on the cell's size. It was searched with PET-MAD, on which its way between the saddles rests. The other methods have only the saddle that is highest in the main one.", "known_errors": ["The checks against measurements give mean differences, for r²SCAN+rVV10 unless another method is named. Our marks were set beforehand. A value's is in brackets, and changes between compositions or stresses have to be within 50% of their size, with 80% going the right way.", "The polarisation, against the remanent one of AlScN, AlBN, AlYN, AlGdN, GaScN and ZnMgO films: 7% off on 15 values (mark 10%); the changes are 37% off; 6 of 6 go the right way. This met our marks.", "The steepest slope of a uniform reversal's energy against its polarisation, in stress-free cells, against alloy films' coercive fields: 4.0 times as large on 9 values (mark 50%). This missed our marks. In clamped AlScN it's 6 times. Films switch by nuclei and moving walls.", "That slope's relative changes, against those of coercive fields: the changes are 39% off; 12 of 14 go the right way. This met our marks.", "Barriers have no measured values. Other dopants weren't checked, nor the effects of vacancies.", "VASP's r²SCAN+rVV10 differs by 1% on 6 barriers (of 228 meV per formula unit on average).", "In undoped crystals, on 24 barriers (of 409 meV per formula unit on average), the differences from the RPA are 3% for r²SCAN+rVV10, 4% for r²SCAN, 8% for PBEsol, 4% for LDA and 2% for HSE06.", "The free path is searched twice, the second time harder, and the lower sound one is kept. ", "Our DFT code warns that the Berry phases' mesh is coarse, but 2×2×4 k-points changed 7 polarisations by 0.2% at most.", "Another quasi-random arrangement of the dopants changed 12 uniform barriers by 4% on average, and 19 meV per formula unit at most."], "starting_state": {"r²SCAN+rVV10": {"a_A": 3.109, "c_A": 5.283, "c_over_a": 1.699, "mean_u": 0.3694, "least_and_most_buckling_of_a_column_A": [0.63, 0.72], "volume_per_cation_site_A3": 22.12, "by_element": {"Ga": {"coordination": 4.0, "bond_A": 1.921, "bader_charge_e": 1.67}, "Sc": {"coordination": 4.0, "bond_A": 2.034, "bader_charge_e": 1.88}, "N": {"coordination": 4.0, "bond_A": 1.928, "bader_charge_e": -1.69}}, "mean_stress_in_the_plane_GPa": -13.7}, "gap_eV": {"r²SCAN+rVV10": 2.64, "HSE06": 3.54}}, "uniform_reversal": {"by the layered hexagonal structure": {"motion": "Each buckled layer flattens, and buckles the other way.", "barrier_meV_per_formula_unit": {"r²SCAN+rVV10": 658.1, "r²SCAN": 630.7, "PBEsol": 619.1, "LDA": 656.8, "HSE06": 633.0}, "polarisation_uC_per_cm2": {"r²SCAN+rVV10": 143.7, "r²SCAN": 142.7, "PBEsol": 143.3, "LDA": 146.4}, "reversed_state's_energy_meV_per_formula_unit": {"r²SCAN+rVV10": -0.1, "r²SCAN": -0.1, "PBEsol": -0.1, "LDA": -0.1}, "no_field": "In r²SCAN+rVV10, r²SCAN, PBEsol and LDA the band takes another way, or is too irregular for one.", "r²SCAN+rVV10": {"anions'_mean_travel_against_the_cations_A": 1.38, "effective_charge_of_an_anion_over_that_travel_e": -2.87, "images": {"charge_switched_uC_per_cm2": [0.0, 0.1, 3.4, 13.7, 29.0, 46.4, 64.5, 82.5, 100.6, 122.0, 151.5, 159.0, 172.7, 189.6, 207.0, 225.3, 243.4, 260.5, 275.0, 284.4, 287.3, 287.3], "energy_meV_per_formula_unit": [0.0, 11.3, 55.0, 145.6, 269.5, 394.9, 500.7, 578.6, 628.4, 653.4, 658.9, 658.1, 650.4, 623.8, 571.6, 488.8, 380.6, 256.8, 138.0, 52.4, 10.8, -0.1], "largest_force_left_eV_per_A": 0.03}}, "top": {"r²SCAN+rVV10": {"a_A": 3.109, "c_A": 5.814, "c_over_a": 1.87, "mean_u": 0.5086, "least_and_most_buckling_of_a_column_A": [-0.05, -0.04], "volume_per_cation_site_A3": 24.34, "by_element": {"Ga": {"coordination": 3.2, "bond_A": 1.841, "bader_charge_e": 1.65}, "Sc": {"coordination": 4.2, "bond_A": 2.056, "bader_charge_e": 1.92}, "N": {"coordination": 3.1, "bond_A": 1.851, "bader_charge_e": -1.67}}, "mean_stress_in_the_plane_GPa": -18.6}, "gap_eV": {"r²SCAN+rVV10": 2.15, "HSE06": 2.98}}}}, "lowest_free_path_found": {"search": "PET-MAD relaxed 10 paths, towards 1 reversed state. The one that was kept, by its r²SCAN+rVV10 top, began as the route by the layered hexagonal structure, taken by single columns. It has 21 high summits in PET-MAD, of which r²SCAN+rVV10 refined 1.", "barrier_meV_per_formula_unit": {"r²SCAN+rVV10": 123.2, "r²SCAN": 115.4, "PBEsol": 115.0, "LDA": 123.9, "HSE06": 111.6}, "r²SCAN+rVV10": {"barrier_eV_per_cell": 5.91, "barrier_over_the_lowest_uniform_one": 0.19, "columns_at_the_top": {"under a fifth of the way": 16, "on their way": 1, "over four fifths of the way": 7}}, "top": {"r²SCAN+rVV10": {"a_A": 3.109, "c_A": 5.429, "c_over_a": 1.746, "mean_u": 0.4507, "least_and_most_buckling_of_a_column_A": [-0.78, 0.76], "volume_per_cation_site_A3": 22.73, "by_element": {"Ga": {"coordination": 3.9, "bond_A": 1.914, "bader_charge_e": 1.67}, "Sc": {"coordination": 4.0, "bond_A": 2.03, "bader_charge_e": 1.88}, "N": {"coordination": 3.9, "bond_A": 1.921, "bader_charge_e": -1.69}}, "mean_stress_in_the_plane_GPa": -14.3}, "gap_eV": {"r²SCAN+rVV10": 2.56, "HSE06": 3.44}}}, "changes": {"from": "GaN with Sc on 8.33% of the cation sites, as a (0001) film at 0% biaxial strain", "the barrier to uniform reversal by the layered hexagonal structure, in meV per formula unit": {"r²SCAN+rVV10": 143.7, "r²SCAN": 122.9, "PBEsol": 130.5, "LDA": 144.6, "HSE06": 118.0, "methods_agree_on_the_sign": "yes"}, "the barrier on the lowest free path found, in meV per formula unit": {"r²SCAN+rVV10": 13.4, "r²SCAN": 11.9, "PBEsol": 12.3, "LDA": 13.7, "HSE06": 10.7, "methods_agree_on_the_sign": "yes"}, "the polarisation that reverses by the layered hexagonal structure, in μC/cm²": {"r²SCAN+rVV10": 13.3, "r²SCAN": 12.9, "PBEsol": 13.2, "LDA": 13.6, "methods_agree_on_the_sign": "yes"}}, "r²SCAN+rVV10_structure_at_the_top_by_the_layered_hexagonal_structure": {"cell_A": [[9.328, 0.0, 0.0], [0.0, 10.771, 0.0], [0.0, 0.0, 11.628]], "fractional_positions": {"Ga": "0.0144 0.9980 0.9909; 0.1814 0.2483 0.9685; 0.9894 0.1723 0.2072; 0.1426 0.4157 0.2829; 0.9786 0.0040 0.4570; 0.1453 0.2495 0.5044; 0.0160 0.1680 0.7605; 0.1694 0.4229 0.6999; 0.0164 0.4936 0.9666; 0.1805 0.7461 0.0113; 0.9949 0.6579 0.1981; 0.1554 0.9162 0.2346; 0.9833 0.5115 0.5080; 0.1452 0.7520 0.4601; 0.0200 0.6765 0.7801; 0.1825 0.9170 0.7151; 0.3369 0.9908 0.9512; 0.4989 0.2398 0.9090; 0.3102 0.1734 0.2351; 0.4768 0.4054 0.2147; 0.5136 0.2536 0.4791; 0.3420 0.1623 0.6776; 0.3396 0.4925 0.9698; 0.4989 0.7479 0.9615; 0.3201 0.6585 0.2679; 0.4800 0.9205 0.2283; 0.5058 0.7549 0.4345; 0.3452 0.6819 0.6841; 0.5270 0.9198 0.6395; 0.6633 0.9921 0.9623; 0.8337 0.2434 0.9673; 0.6397 0.1695 0.1581; 0.8231 0.4116 0.1700; 0.6667 0.0106 0.3978; 0.8296 0.2491 0.4624; 0.6895 0.1579 0.7175; 0.8456 0.4196 0.7712; 0.6603 0.5019 0.9525; 0.8367 0.7481 0.9930; 0.8258 0.9224 0.1800; 0.6718 0.5016 0.4688; 0.8294 0.7523 0.4431; 0.6889 0.6785 0.7122; 0.8554 0.9202 0.7202", "Sc": "0.3247 0.0059 0.4617; 0.5104 0.4206 0.7145; 0.3368 0.4982 0.4836; 0.6529 0.6600 0.1959", "N": "0.9973 0.0061 0.1920; 0.1412 0.2440 0.2817; 0.9782 0.1579 0.5192; 0.1420 0.4194 0.4809; 0.0214 0.9970 0.7646; 0.1721 0.2528 0.6998; 0.0116 0.1663 0.9570; 0.1784 0.4096 0.0110; 0.9873 0.4925 0.2162; 0.1593 0.7435 0.2233; 0.9825 0.6795 0.5177; 0.1405 0.9168 0.4382; 0.0183 0.5022 0.7671; 0.1940 0.7554 0.7568; 0.0116 0.6668 0.9690; 0.1853 0.9155 0.0203; 0.3207 0.0076 0.2635; 0.4612 0.2464 0.1663; 0.3341 0.1906 0.4968; 0.5233 0.4143 0.5240; 0.3422 0.9908 0.6573; 0.5137 0.2301 0.7303; 0.3301 0.1545 0.9246; 0.4963 0.4137 0.9126; 0.3280 0.4869 0.2862; 0.4802 0.7551 0.2478; 0.3245 0.6839 0.4600; 0.5168 0.9231 0.4616; 0.3297 0.5132 0.6757; 0.5249 0.7476 0.6569; 0.3448 0.6562 0.0011; 0.5033 0.9088 0.9149; 0.6496 0.0023 0.2074; 0.8218 0.2420 0.1653; 0.6641 0.1812 0.4071; 0.8335 0.4144 0.4776; 0.7011 0.0019 0.6614; 0.8395 0.2487 0.7730; 0.6562 0.1615 0.9771; 0.8357 0.4192 0.9722; 0.6435 0.4782 0.1792; 0.8372 0.7516 0.1795; 0.6698 0.6587 0.4158; 0.8272 0.9150 0.4100; 0.6881 0.5160 0.7507; 0.8459 0.7596 0.7652; 0.6623 0.6659 0.0001; 0.8343 0.9215 0.9989"}}, "run_times": ["one route's r²SCAN+rVV10 relaxations and elastic bands in our DFT code, with starts and steps from PET-MAD (96 atoms): 3,033 s on 8 vCPUs (AMD EPYC).", "a search for paths with PET-MAD, and its r²SCAN+rVV10 saddles in our DFT code, 2 runs (96 atoms): 6,369 to 7,604 s each on 8 vCPUs (Intel Xeon).", "r²SCAN+rVV10 single points in our DFT code, with a search for lower electronic states and Bader charges (96 atoms): 739 s on 8 vCPUs (Intel Xeon).", "the phases, bands and saddle relaxed again in r²SCAN, in our DFT code, with steps from PET-MAD (96 atoms): 654 s on 8 vCPUs (AMD EPYC).", "r²SCAN single points in our DFT code, with a search for lower electronic states (96 atoms): 446 s on 8 vCPUs (Intel Xeon).", "the phases, bands and saddle relaxed again in PBEsol, in our DFT code, with steps from PET-MAD (96 atoms): 644 s on 8 vCPUs (AMD EPYC).", "PBEsol single points in our DFT code, with a search for lower electronic states (96 atoms): 62 s on 8 vCPUs (Intel Xeon).", "the phases, bands and saddle relaxed again in LDA, in our DFT code, with steps from PET-MAD (96 atoms): 500 s on 8 vCPUs (Intel Xeon).", "LDA single points in our DFT code, with a search for lower electronic states (96 atoms): 49 s on 8 vCPUs (AMD EPYC).", "HSE06 single points in our DFT code, with a search for lower electronic states (96 atoms): 1,930 s on 16 vCPUs (Intel Xeon).", "r²SCAN+rVV10 single points in our DFT code, with a search for lower electronic states and Berry phases (96 atoms): 6,243 s on 8 vCPUs (Intel Xeon).", "r²SCAN single points in our DFT code, with a search for lower electronic states and Berry phases (96 atoms): 934 s on 8 vCPUs (AMD EPYC).", "PBEsol single points in our DFT code, with a search for lower electronic states and Berry phases (96 atoms): 198 s on 8 vCPUs (Intel Xeon).", "LDA single points in our DFT code, with a search for lower electronic states and Berry phases (96 atoms): 300 s on 8 vCPUs (Intel Xeon)."]}